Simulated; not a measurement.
{"step": "CHCHCCHCHCHCCH* → CHCCHCHCHCCH* + CH*", "face": "Rh(100)", "about": "Part of a network of reactions for the thermal atomic layer deposition of Rh on itself. The slab was cut from the crystal at rev-vdW-DF2's lattice (a = 3.811 Å), and is 7.6 Å thick, with its lowest 60% of atoms held. In rev-vdW-DF2 its surface energy is 14% above that of the lowest face that was tried, (111). In rev-vdW-DF2's tests of this slab with Cl, CO and an adatom, a finer k-mesh than the energies' moved an energy of adsorption by up to 0.01 eV (0.6%), a wider cell (where the site was the same) by 0.007 eV (0.4%), and more held layers by 0.02 eV (1.1%), where the percentages are of those energies' mean size.", "method": "Plane-wave PAW DFT in our DFT code. rev-vdW-DF2 made the structures and vibrations, from starts that learned potentials proposed, and r²SCAN+rVV10, optB88-vdW and RPBE are single points on those structures. optB88-vdW is close kin to rev-vdW-DF2, so their agreement shows little, and RPBE has no dispersion, so it binds large fragments too weakly. A star marks what is adsorbed. Each fragment is alone in its cell on a clean face, where a film that grows is crowded and rough. Energies are electronic, with no zero-point energy unless they say so. The slab is Rh80, with its lowest 48 atoms held, in a cell of 1.16 nm² by 22.5 Å, with a dipole correction. Its k-mesh is 2×2 shifted for structures and 3×3 for energies, which are extrapolated from a Gaussian smearing of 0.2 eV. Each energy had a search for lower electronic states. rev-vdW-DF2's also tested for a magnet, and the other methods have spin only where it found one. Wavenumbers are with the slab held still, so by the reduced mass the stretch of a bond to one of its atoms is too low, by up to about half where that atom is much the lighter. Reactants and products are each at their lowest found, and apart, from runs that aren't among those timed here. Atoms count as bonded within 1.22 times the sum of their covalent radii plus 0.1 Å, and hollows of different stacking aren't told apart.", "search": "The learned potential PET-MAD began 18 scans and 40 guesses with the bonds half made, and refined the lowest, which it also tried at 24 other places. Another learned potential climbed from 32 copies of the lowest tops. DFT tried 2 of the lowest paths, and a lower one may exist. Moves between sites and conformers are taken to be faster than the step. One calculator jumped between all these structures, which is the likely cause of any warning on its trajectory's energy.", "known_errors": ["Against 15 barriers of small molecules on Ru, Rh, Ir and NiAl, derived from measurements (three are those of functionals that match molecular beams, one of them RPBE), the mean absolute error was 0.41 eV (46% of the mean size) in rev-vdW-DF2, 0.50 (55%) in r²SCAN+rVV10, 0.35 (39%) in optB88-vdW and 0.16 (18%) in RPBE. On average rev-vdW-DF2 put the 7 from the gas 0.56 eV (77%) too low, the 5 splittings on the surface 0.29 eV (31%) too low and the 3 recombinations 0.28 eV (22%) too high. In rev-vdW-DF2, 29 differences between them of over 0.2 eV (0.87 on average) were 58% off, and 86% had the right sign. So rev-vdW-DF2 missed our pass mark (0.2 eV and 25%, with differences under 50% off and 85% right in sign). RPBE met it. Trends between faces are barely tested. No measured case had a halogen, a precursor or a large ligand, or was on Mo or a silicide.", "A random 162 steps were searched again on PET-MAD alone, about three times as hard and from another seed. In rev-vdW-DF2 its top was over 0.1 eV lower (about 14% of a typical barrier) in 24, and that much higher in 11. Only 10 of the lower ones were converged saddles that lead to the products, and those were at most 0.5 eV lower.", "As a test of the program alone, VASP made r²SCAN+rVV10 single points on the same structures for 1099 steps of smaller fragments without spin. Its barriers differed from our DFT code's by a mean 0.004 eV (0.6% of their mean size), and by at most 0.03."], "outcome": "The top is a saddle that was converged on DFT's forces, with a negative curvature along its mode. DFT relaxations from its two sides gave the structures before and after it. Those could stop at 0.05 eV/Å, so either may be a shelf and no true minimum.", "top_above_the_reactants_eV": {"rev-vdW-DF2": 1.14, "r²SCAN+rVV10": 1.18, "optB88-vdW": 1.27, "RPBE": 1.2, "range": "0.13 eV, 11% of their mean size (0.13 eV without RPBE)"}, "reaction_energy_eV": {"rev-vdW-DF2": -0.56, "r²SCAN+rVV10": -0.63, "optB88-vdW": -0.45, "RPBE": -0.52, "range": "0.18 eV, 33% of their mean size (0.18 eV without RPBE)", "signs": "agree"}, "rates": {"about": "By transition-state theory, at kT/h over the highest in free energy of the top and the two sides, with no tunnelling, diffusion or count of equivalent paths. Where two fragments meet, a constant is per site, and is to be multiplied by both coverages. The adsorbate's atoms vibrate harmonically on a rigid slab, with imaginary modes and those under 50 cm⁻¹ raised to that, which understates the entropy of what is loosely bound.", "°C": [200, 300, 400], "forward": {"rev-vdW-DF2_zero_point_change_to_the_top_eV": -0.11, "rev-vdW-DF2_prefactor_over_the_top_at_300_°C_per_s": "1.5e+13", "log10_rate_constant_per_s": {"rev-vdW-DF2": [2.1, 4.1, 5.5], "r²SCAN+rVV10": [1.7, 3.8, 5.3], "optB88-vdW": [0.7, 3.0, 4.6], "RPBE": [1.5, 3.6, 5.1], "range": [1.4, 1.1, 0.9], "range_without_RPBE": [1.4, 1.1, 0.9]}}, "backward": {"rev-vdW-DF2_zero_point_change_to_the_top_eV": 0.0, "rev-vdW-DF2_prefactor_over_the_top_at_300_°C_per_s": "1.2e+13", "log10_rate_constant_per_s": {"rev-vdW-DF2": [-5.1, -1.9, 0.3], "r²SCAN+rVV10": [-6.3, -2.9, -0.5], "optB88-vdW": [-5.3, -2.1, 0.2], "RPBE": [-5.3, -2.1, 0.2], "range": [1.2, 1.0, 0.8], "range_without_RPBE": [1.2, 1.0, 0.8]}}}, "in_rev-vdW-DF2": {"apart": {"CHCHCCHCHCHCCH*": "C to 2 Rh (×4); C to 1 Rh (×4)", "CH*": "C to 4 Rh", "CHCCHCHCHCCH*": "C to 2 Rh (×4); C to 1 Rh (×3)"}, "along_the_path": {"before": {"eV_against_the_top_on_the_structures_mesh": -1.1, "parting_C11–C13_Å": 1.42, "bonded": "C to 2 Rh (×4); C to 1 Rh (×4)"}, "top": {"eV_against_the_top_on_the_structures_mesh": 0.0, "parting_C11–C13_Å": 1.66, "bonded": "C to 2 Rh (×4); C to 1 Rh (×3); C to 4 Rh"}, "after": {"eV_against_the_top_on_the_structures_mesh": -1.16, "parting_C11–C13_Å": 2.49, "bonded": "C to 2 Rh (×4); C to 1 Rh (×3); C to 4 Rh"}}, "at_the_top": {"bonds_to_the_slab_Å": {"C1–Rh(s)": [2.07, 2.08], "C3–Rh(s)": [2.03, 2.08], "C4–Rh(s)": [2.18], "C6–Rh(s)": [2.33], "C8–Rh(s)": [2.13], "C10–Rh(s)": [2.04, 2.09], "C11–Rh(s)": [2.18, 2.23], "C13–Rh(s)": [2.02, 2.03, 2.39, 2.43]}, "own_bonds_Å": {"C1–C3": 1.43, "C3–C4": 1.43, "C4–C6": 1.46, "C6–C8": 1.47, "C8–C10": 1.45, "C10–C11": 1.47, "C11–C13": 1.66}, "bader_charge_e": -0.97, "bader_charges_e": {"C1": -0.21, "C3": -0.2, "C4": -0.06, "C6": -0.07, "C8": -0.07, "C10": -0.16, "C11": -0.2, "C13": -0.34}, "work_function_eV": {"clean": 5.37, "with_it": 4.45}, "d_band_centre_of_the_bonded_atoms_when_clean_eV": -1.69, "largest_move_of_a_slab_atom_Å": 0.2, "wavenumbers_cm-1": "352i 139 161 193 288 325 351 406 420 428 435 438 468 481 518 571 653 674 685 740 779 789 803 848 899 916 995 1025 1070 1122 1173 1217 1227 1319 1344 1392 2923 2956 2964 3002 3007 3028", "structure_Å": "C1 0.00 0.00 1.51; H2 0.54 -0.01 2.47; C3 -1.42 -0.01 1.46; C4 -2.46 -0.77 2.07; H5 -2.21 -1.61 2.74; C6 -3.86 -0.34 2.09; H7 -4.52 -0.93 2.74; C8 -4.20 1.09 2.05; H9 -5.02 1.41 2.71; C10 -3.39 2.10 1.40; C11 -3.39 3.52 1.74; H12 -3.45 3.69 2.82; C13 -3.33 5.08 1.15; H14 -3.34 5.68 2.08; Rh(s) 0.70 1.32 0.08; Rh(s) 0.70 -1.33 0.07; Rh(s) -1.97 1.41 0.12; Rh(s) -2.01 -1.42 0.04; Rh(s) -4.66 -1.29 0.12; Rh(s) -4.76 1.37 0.01; Rh(s) -4.77 4.07 0.15; Rh(s) -1.90 4.04 0.17; Rh(s) -4.69 6.74 0.02; Rh(s) -2.02 6.72 0.01"}}, "run_times": ["a search for a fragment's poses with the learned potential PET-MAD (94 atoms): 748 s on 16 vCPUs (AMD EPYC).", "a search for a step's saddles with the learned potential PET-MAD (94 atoms): 1,029 s on 16 vCPUs (AMD EPYC).", "rev-vdW-DF2 search for a saddle and its ends in our DFT code, with the learned potential PET-MAD choosing the steps (94 atoms): 1,966 s on 16 vCPUs (Intel Xeon).", "rev-vdW-DF2 relaxation of a slab in our DFT code (80 atoms): 67 s on 16 vCPUs (Intel Xeon).", "rev-vdW-DF2 single point on a slab in our DFT code, with a search for lower electronic states, 3 runs (80 to 94 atoms): 26 to 531 s each on 16 vCPUs (AMD EPYC).", "r²SCAN+rVV10 single point on a slab in our DFT code, with a search for lower electronic states, 2 runs (80 to 94 atoms): 309 to 507 s each on 16 vCPUs (Intel Xeon).", "optB88-vdW single point on a slab in our DFT code, with a search for lower electronic states, 2 runs (80 to 94 atoms): 63 to 98 s each on 16 vCPUs (AMD EPYC, Intel Xeon).", "RPBE single point on a slab in our DFT code, with a search for lower electronic states, 2 runs (80 to 94 atoms): 41 to 47 s each on 16 vCPUs (AMD EPYC, Intel Xeon).", "searches for saddles and their ends with a learned potential, and not DFT (94 atoms): 30 s on one shared H100.", "rev-vdW-DF2 force constants of an adsorbate by finite differences in our DFT code, 3 runs (94 atoms): 855 to 1,687 s each on 16 vCPUs (Intel Xeon)."]}